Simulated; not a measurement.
{"fragment": "SiH3N(CH3)2", "formula": "SiC2H9N", "covered_by": "N(CH3)2*, 6 in the cell, or 3.9 a nm²", "face": "NbSi₂(10-12)", "about": "Part of a network of reactions for the thermal atomic layer deposition of NbSi2 on itself. The slab was cut from the crystal at rev-vdW-DF2's lattice (a = 4.810, c = 6.607 Å), and is 7.6 Å thick, with its lowest 52% of atoms held and Si outermost. In rev-vdW-DF2 it had the lowest surface energy, by only 1 to 3%, of 24 endings of 6 low-index faces that aren't polar, each in its smallest cell, at chemical potentials midway between those of the film's equilibria with its two neighbouring solids. In rev-vdW-DF2's tests of this slab with Cl, CO and an adatom, a finer k-mesh than the energies' moved an energy of adsorption by up to 0.006 eV (0.5%), a wider cell (where the site was the same) by 0.01 eV (1.0%), and more held layers by 0.03 eV (2.5%), where the percentages are of those energies' mean size.", "method": "Plane-wave PAW DFT in our DFT code. rev-vdW-DF2 made the structures and vibrations, from starts that learned potentials proposed, and r²SCAN+rVV10, optB88-vdW and RPBE are single points on those structures. optB88-vdW is close kin to rev-vdW-DF2, so their agreement shows little. RPBE has no dispersion, so it binds large fragments too weakly, to the slab and to each other. A star marks what is adsorbed. Energies are electronic, with no zero-point energy unless they say so. PET-MAD ran with D3 dispersion. The slab is Nb27Si60, with its lowest 45 atoms held, in a cell of 1.53 nm² by 27.5 Å, with a dipole correction. Its k-mesh is 2×2 shifted for structures and 3×3 shifted for energies, which are extrapolated from a Gaussian smearing of 0.2 eV. Each energy had a search for lower electronic states. rev-vdW-DF2's also tested for a magnet, and the other methods have spin only where it found one. In a bond or a structure the slab's atoms are marked (s) and the layer's (l), and z is from the slab's highest atom under the layer alone. Atoms count as bonded within 1.22 times the sum of their covalent radii plus 0.1 Å, and hollows of different stacking aren't told apart. Wavenumbers are with the slab held still, so by the reduced mass the stretch of a bond to one of its atoms is too low, by up to about half where that atom is much the lighter. The layer is held still too, so the stretch of a heavy atom's bond to one of its light atoms can be several times too low. The layer's copies are spectators, and whatever the equation names is added to them. Every structure has that same count, which stay whole on the slab but are arranged anew, and its energy is taken against the layer alone, as its own search arranged it, which needn't be the lowest way. What is added can squeeze the spectators into the rest of a small cell, which can cost more than on a wide face at this coverage. Only a metal atom that is added, bare or in a complex, may bond to spectators, and not if one of its ligands is their like. Any other bond to one counts as another species, and so as another step. Whether such a layer would form, or last at a process's temperature, isn't tested here.", "the_layer_alone_in_rev-vdW-DF2": {"copies_by_their_bonds": {"N to 1 Nb and 1 Si": 3, "N to 1 Si": 3}}, "known_errors": ["Against 9 binding energies of H, O and small molecules on Ru, Rh and Ir, derived from measurements, the mean absolute error was 0.33 eV (29% of the mean size) in rev-vdW-DF2, 0.49 (43%) in r²SCAN+rVV10, 0.33 (29%) in optB88-vdW and 0.29 (25%) in RPBE. In rev-vdW-DF2, all of them were too strong. RPBE's error is mostly that of NH₃ and two alkanes, which it binds too weakly or not at all. In rev-vdW-DF2, 7 differences between them of over 0.2 eV (0.61 on average) were 25% off, and 100% had the right sign. So rev-vdW-DF2 missed our pass mark (0.2 eV and 25%, with differences under 50% off and 85% right in sign). Trends between faces are barely tested. No measured case had a halogen, a precursor or a large ligand, or was on Mo or a compound.", "That check is of clean faces. Among spectators only two values were checked, water's binding among O on Ru and CO's barrier to burning among O on Rh (with 0.44 of a layer, against the measured 0.5), and the mean absolute error was 0.18 eV (20% of the mean size) in rev-vdW-DF2, 0.33 (37%) in r²SCAN+rVV10, 0.18 (21%) in optB88-vdW and 0.27 (30%) in RPBE. These are too few for a pass.", "A lower arrangement may exist. A fragment that is no step's reactant has seldom had such a start.", "Of 161 random states and tops on covered faces, a search twice as long from another seed found one lower by over 0.1 eV for 29 (18%), by 1.12 eV at most, and only a higher one for 25. It found one for 1 of the 2 that had none.", "In 14 random cases with no spin in the narrower cells, VASP's r²SCAN+rVV10 gave the saddles' heights over their two ends within 0.008 eV of this program's on average (1.0% of their mean size), and 0.04 eV at worst."], "search": "The learned potential PET-MAD relaxed 56 starts, and then 32 changes to the lowest. The starts brought the free molecule down onto the layer or into a hole in it, or took its poses from the clean face, so a lower form may lie behind a barrier. Some were set aside, as one of the slab's atoms left its site (1 start); it broke up (1 start). Another learned potential relaxed the lowest again. DFT relaxed 5 of the proposed structures.", "reaction": "SiH3N(CH3)2(g) → SiH3N(CH3)2*", "its_energy_eV": {"covered": {"rev-vdW-DF2": -0.38, "r²SCAN+rVV10": -0.41, "optB88-vdW": -0.52, "RPBE": 0.33, "range": "0.85 eV, 207% of their mean size (0.14 eV without RPBE)", "signs": "differ, but only by RPBE's"}, "clean": {"rev-vdW-DF2": -1.71, "r²SCAN+rVV10": -1.84, "optB88-vdW": -1.52, "RPBE": -0.55}}, "rise_from_the_clean_face_eV": {"rev-vdW-DF2": 1.33, "r²SCAN+rVV10": 1.42, "optB88-vdW": 1.0, "RPBE": 0.88, "range": "0.54 eV, 47% of their mean size (0.42 eV without RPBE)", "signs": "agree"}, "entrance": "PET-MAD pressed the molecule through the layer onto the slab and lifted it off in several ways, and DFT relaxed only the highest point of the lowest one or two, with the height of its centre held and springs that keep its bonds from stretching far, which can raise it. A point whose layer then moved by over 0.8 Å is passed over, so the easiest way in may be lower. It lay 4.9 Å from the slab, and at -0.23 eV against the free molecule in rev-vdW-DF2. So no clear barrier over the gas was seen, but the potential may hide one further in. The layer moved by up to 0.5 Å in that relaxation, so a point further in may lie higher.", "in_rev-vdW-DF2": {"bonded": "it lies clear of the slab", "bonded_on_the_clean_face": "N to 1 Si; Si to 2 Nb and 1 Si; H to 1 Nb (×2)", "bonds_to_the_slab_Å": "none, and the nearest contact is 3.33 Å", "own_bonds_Å": {"C1–N5": 1.45, "N5–C6": 1.45, "N5–Si10": 1.73, "Si10–H11": 1.49, "Si10–H12": 1.5, "Si10–H13": 1.5}, "bader_charge_e": 0.0, "bader_charges_e": {"C1": 0.36, "N5": -1.46, "C6": 0.36, "Si10": 2.76}, "work_function_eV": {"the_layer_alone": 3.46, "with_it": 3.44}, "wavenumbers_cm-1": "26 35 47 66 70 79 124 212 219 237 276 353 651 665 707 885 940 957 997 1061 1087 1131 1180 1281 1400 1424 1426 1431 1455 1477 2091 2143 2156 2869 2880 2902 2911 2995 3001", "to_the_nearest_spectators_Å": ["H4–C(l) 3.01", "Si10–H(l) 3.11", "Si10–H(l) 3.29"], "structure_Å": "C1 0.00 0.00 5.17; H2 0.73 -0.78 4.92; H3 -0.34 -0.17 6.21; H4 -0.88 -0.14 4.51; N5 0.59 1.32 5.03; C6 -0.30 2.40 5.39; H7 -1.20 2.45 4.74; H8 -0.65 2.29 6.43; H9 0.22 3.37 5.32; Si10 2.09 1.57 4.22; H11 2.61 2.90 4.66; H12 3.02 0.47 4.60; H13 2.02 1.59 2.71; C(l) -1.74 -2.33 2.63; H(l) 4.86 2.49 3.13; H(l) 1.84 -0.93 2.09"}, "notes": ["SiH3N(CH3)2* is bound differently on the clean face (N to 1 Si; Si to 2 Nb and 1 Si; H to 1 Nb (×2)), so the two faces' values are of unlike states."], "doubts": ["Some of these results are doubtful; see the notes after them."], "notes_on_the_results": {"doubts": ["In rev-vdW-DF2 3 of 5 starts of SiH3N(CH3)2* didn't stay as they were. The lowest of those became SiH2N(CH3)2* + H*, 0.19 eV below the given state, which may be short-lived.", "In rev-vdW-DF2 2 of 3 starts of SiH3N(CH3)2* on the clean face didn't stay as they were. The lowest of those became SiH2N(CH3)2* + H*, 0.33 eV below the given state, which may be short-lived.", "On PET-MAD 14 of 112 starts of SiH3N(CH3)2* on the clean face broke up, so it may split as it lands. Its state is only the lowest that stayed whole."]}, "run_times": ["a search for a fragment's layers with the learned potential PET-MAD (195 atoms): 8,173 s on 16 vCPUs (AMD EPYC).", "anneals by molecular dynamics, and relaxations with a learned potential, and not DFT (141 atoms): 118 s on one shared H100.", "relaxations with a learned potential, and not DFT, 2 runs (141 to 154 atoms): 2 s each on one shared H100.", "rev-vdW-DF2 relaxation of a slab in our DFT code, 9 runs (141 to 154 atoms): 140 to 413 s each on 16 vCPUs (AMD EPYC, Intel Xeon).", "rev-vdW-DF2 single point on a slab in our DFT code, with a search for lower electronic states, 7 runs (141 to 154 atoms): 49 to 735 s each on 16 vCPUs (AMD EPYC, Intel Xeon).", "a search for a fragment's poses with the learned potential PET-MAD (100 atoms): 944 s on 16 vCPUs (AMD EPYC).", "a search for a fragment's poses among spectators with the learned potential PET-MAD (154 atoms): 1,957 s on 16 vCPUs (Intel Xeon).", "r²SCAN+rVV10 single point on a slab in our DFT code, with a search for lower electronic states, 4 runs (141 to 154 atoms): 229 to 450 s each on 16 vCPUs (AMD EPYC, Intel Xeon).", "optB88-vdW single point on a slab in our DFT code, with a search for lower electronic states, 4 runs (141 to 154 atoms): 79 to 163 s each on 16 vCPUs (AMD EPYC, Intel Xeon).", "RPBE single point on a slab in our DFT code, with a search for lower electronic states, 4 runs (141 to 154 atoms): 41 to 158 s each on 16 vCPUs (AMD EPYC, Intel Xeon).", "rev-vdW-DF2 force constants of an adsorbate by finite differences in our DFT code, 3 runs (154 atoms): 628 to 997 s each on 16 vCPUs (AMD EPYC, Intel Xeon).", "rev-vdW-DF2 relaxation with a molecule's height held in our DFT code, with the learned potential PET-MAD choosing the steps, 2 runs (154 atoms): 347 to 414 s each on 16 vCPUs (AMD EPYC, Intel Xeon)."]}